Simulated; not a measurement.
{"property": "migration barrier of a dopant or an impurity", "host": "NiSi", "host_structure": "orthorhombic", "guest": "H", "defect": "interstitial H", "definition": "The highest point of the lowest path that was found on which the guest can travel without end in at least one direction, counted from the defect's lowest form (a form is a relaxed local minimum). As for diffusion in equilibrium, the path needn't pass through that form, though a guest that starts there has to get out of it first. The guest may take a host atom's site while that atom stays beside it (within 3.3 Å for the lowest form, unless the path has a lower one, and about 4.7 Å on the way). It leaves out the energy to form the defect, and any trapping at others.", "method": "Plane-wave PAW DFT in our DFT code, on the host's r²SCAN lattice, with the supercell fixed and all atoms free. Forms were relaxed from many starts and joined by climbing-image elastic bands, in r²SCAN at 420 eV, in 96 sites with 2×2×2 k-points. In all it took 22 relaxations and 16 bands in r²SCAN. r²SCAN's barrier is from single points on the deciding structures, at 520 eV with 4×4×4 k-points. It has no spin polarisation. There is no zero-point, thermal, spin–orbit or added dispersion term.", "known_errors": "r²SCAN missed 13 measured barriers of H, C, N and O in elemental metals by 0.18 eV on average (at worst 0.60 too high). No compound was checked. The search can miss a lower form or path. A second one, with other random starts and twice the effort, moved 3 of 97 barriers by over 0.1 eV. VASP, on the same structures, came within 0.02 eV of 18 r²SCAN barriers of closed-shell defects in hosts with a gap, on average, and 0.11 at worst.", "migration_barrier_eV": {"r2SCAN": 0.26}, "r2SCAN_barrier_is_for_travel": "along [0 1 0]", "directions": {"about": "These are r²SCAN's as relaxed, and those by extent count from form A. Directions and planes are in the conventional cell, and stand for their equivalents, which together may span more dimensions than one path does. All but the lowest had a lighter search, and so are upper bounds.", "r2SCAN_barriers_by_extent_of_travel_eV": {"along [0 1 0]": 0.27, "in all three dimensions": 0.47}}, "path": {"about": "Structures and energies here are r²SCAN's as relaxed, before the final single points, and energies count from form A. A letter stands for all of a form's copies by symmetry, and a hop may be taken either way. Up to five of the lowest forms are listed, with those on the path. Other atoms than those named may lie well off their sites.", "forms": {"A": {"r2SCAN_energy_eV": 0.0, "is": "H between the sites. Nearest to the guest are 3 Ni at 1.67 to 1.74 Å and 2 Si at 1.89 to 1.99 Å."}, "B": {"r2SCAN_energy_eV": 0.24, "is": "H between the sites. Nearest to the guest are 2 Ni at 1.59 to 1.60 Å and 2 Si at 1.81 to 1.83 Å."}, "C": {"r2SCAN_energy_eV": 0.36, "is": "H between the sites. Nearest to the guest are 2 Ni at 1.57 Å and 2 Si at 1.81 to 1.83 Å."}}, "hops": [{"hop": 1, "between": ["A", "A"], "largest_moves": "H by 2.1 Å", "r2SCAN_energies_along_it_eV": [0.0, 0.16, 0.27, 0.18, 0.09, 0.0], "is_the_highest": true}], "a_sequence_of_hops_that_repeats": [1], "at_the_highest_saddle": "Nearest to the guest are 2 Ni at 1.53 Å and 2 Si at 1.84 to 2.03 Å."}, "r2SCAN_as_relaxed_by_sites_in_the_supercell_eV": {"96": 0.27}, "structures": {"about": "The cells are the host's r²SCAN ones. The atoms are those within 4.5 Å of the guest, in Å from it, as r²SCAN relaxed them. The saddle needn't lie beside the lowest form.", "space_group": "Pnma (62)", "conventional_cell_ang": [[5.101, 0.0, 0.0], [0.0, 3.352, 0.0], [0.0, 0.0, 5.566]], "supercell_ang": [[0.0, 0.0, -11.131], [0.0, -10.057, -5.566], [-10.202, 0.0, -5.566]], "lowest_form": ["H 0.00 0.00 0.00", "Ni -0.09 0.00 -1.67", "Ni -0.13 1.68 0.45", "Ni -0.13 -1.68 0.45", "Si -1.88 0.00 -0.19", "Si 0.85 0.00 1.80", "Si 1.56 -1.70 -1.09", "Si 1.56 1.70 -1.09", "Ni 2.41 -1.68 1.13", "Ni 2.41 1.68 1.13", "Si -1.02 1.67 2.65", "Si -1.02 -1.67 2.65", "Ni -2.69 1.67 1.12", "Ni -2.69 -1.67 1.12", "Si 3.36 0.00 -0.14", "Ni 2.48 0.00 -2.33", "Ni -2.62 0.00 -2.35", "Si -1.02 1.68 -2.93", "Si -1.02 -1.69 -2.93", "Ni -0.06 -3.35 -1.66", "Ni -0.06 3.35 -1.66", "Si -1.74 3.35 -0.14", "Si -1.74 -3.36 -0.14", "Si 0.82 -3.36 1.71", "Si 0.82 3.36 1.71", "Ni -0.06 0.00 3.93", "Si 0.81 0.00 -3.87", "Si -3.59 -1.70 -1.09", "Si -3.59 1.70 -1.09", "Ni 2.52 0.00 3.26", "Ni -2.62 0.00 3.23"], "highest_saddle": ["H 0.00 0.00 0.00", "Ni 0.11 -0.93 -1.21", "Ni 0.07 1.04 1.12", "Si -1.59 -0.84 0.41", "Si 1.74 0.92 -0.50", "Si 0.99 -0.78 2.30", "Si -0.81 0.87 -2.38", "Ni 0.04 -2.49 1.01", "Ni 0.14 2.58 -1.10", "Si -1.57 2.58 0.42", "Si 1.74 -2.48 -0.51", "Ni -2.42 -0.80 -1.78", "Ni -2.48 0.87 1.68", "Ni 2.59 0.89 1.69", "Ni 2.65 -0.78 -1.77", "Si -0.83 0.89 3.27", "Si -3.36 0.88 -0.51", "Si 1.01 -0.80 -3.35", "Si -0.85 -2.54 -2.43", "Si 3.54 -0.78 0.42", "Si 1.03 2.64 2.34", "Ni -2.51 -2.48 1.69", "Ni -2.42 2.55 -1.77", "Ni 2.59 -2.45 1.69", "Ni 2.68 2.57 -1.78", "Si -0.82 -2.47 3.21", "Si -3.39 -2.48 -0.53", "Ni 0.13 -4.14 -1.10", "Si 1.00 2.57 -3.29", "Ni 0.05 4.23 1.01", "Si 3.56 2.57 0.43", "Si -1.56 -4.15 0.42"]}, "warnings_in_any_run_including_those_set_aside": {"cutoff_below_recommended": "The cutoff of 420 eV is below the recommended 500 eV.", "neb_end_point": "The last end point has a residual force of 0.0574 eV/Å, so the barrier from this end point is underestimated."}, "run_times": ["a stretch of the search, which is many r²SCAN relaxations and elastic bands, in our DFT code (97 atoms): 5,883 s on 16 vCPUs (AMD EPYC).", "r²SCAN single point, at the higher cutoff and on the finer mesh, in our DFT code, 6 runs (97 atoms): 156 to 207 s each on 16 vCPUs (AMD EPYC)."]}